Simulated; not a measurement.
{"formula": "CdAl4Sb4S", "space_group": "R3m", "property": "pair of antisites", "of": {"defect": "Al and Cd on each other's sites", "charge": 0}, "method": {"name": "r²SCAN+rVV10 supercell, relaxed in a fixed cell", "program": "dft", "known_error": "It wasn't checked against measurement; in our tests larger cells changed it by up to 0.52 eV, and may change it by more where the two atoms aren't neighbours or leave their sites."}, "notes": ["Two nearby atoms of unlike elements, from among Al, Cd and Sb, were exchanged in a supercell of 70 atoms that repeats every 11.4 Å, and all atoms were relaxed in the fixed cell.", "Only the neutral defect was calculated, though in a crystal with a gap a charged one may cost less.", "An element's sites are numbered in the order in which the structure lists them.", "The values leave out spin–orbit coupling.", "The remaining notes are on the crystal's structure and ground state.", "Without spin–orbit coupling, a narrow gap in r²SCAN+rVV10 of a compound of Sb, Te, Hg or Tl can be too wide as well as too narrow.", "With spin–orbit coupling a gap in r²SCAN+rVV10 is usually too narrow, so it needn't be nearer the real one than the gap without."], "values": {"energy_to_exchange_two_nearby_atoms_eV": 0.69}, "structure": {"cell": {"a": 4.325, "c": 52.529}, "sites": [["Cd", "3a", 0, 0, 0], ["Al", "3a", 0, 0, 0.1961], ["Al", "3a", 0, 0, 0.3936], ["Al", "3a", 0, 0, 0.5973], ["Al", "3a", 0, 0, 0.7948], ["Sb", "3a", 0, 0, 0.1452], ["Sb", "3a", 0, 0, 0.5465], ["Sb", "3a", 0, 0, 0.744], ["Sb", "3a", 0, 0, 0.9475], ["S", "3a", 0, 0, 0.3504]], "relaxed_in": "r²SCAN+rVV10", "starting_structure": "a calculated one, made by putting other elements into a structure from the Materials Project or the Crystallography Open Database and relaxing it with the learned potential PET-OMat"}, "ground_state": {"method": "r²SCAN+rVV10", "program": "dft", "energy_above_hull_meV_per_atom": 16, "magnetic_order": "none"}, "notes_on_the_results": {"notes": ["The cheapest pair is Al2–Cd (4.03 Å), whose exchange takes 0.69 eV.", "The mean distance to the atoms that were nearest to each site goes from 2.27 to 2.61 Å with Cd on Al2's site (1 S) and from 2.68 to 2.43 Å with Al on Cd's site (1 Sb and 3 S, which end at 2.29 to 2.68 Å).", "The crystal's gap in r²SCAN+rVV10 is 0.99 eV, and the swap leaves no level deep in it, and no free electrons or holes.", "A learned potential (PET-OMat) gave DFT its first guesses, and found no other low minimum by pushing the atoms around this pair, leaving aside any in which it goes back. Also relaxed: Al4–Cd (7.18 Å), 0.09 eV higher; Al3–Cd (4.42 Å), 0.14 eV higher; Al1–Cd (7.63 Å), 0.19 eV higher. Further pairs were relaxed only with that potential, which puts Al3–Sb4 (2.65 Å), Al1–Sb1 (2.67 Å), Al1–Sb2 (2.65 Å) and 15 more higher, though it can misrank them."]}, "run_times": {"this_property": ["The learned potential PET-OMat, relaxations of a supercell with an antisite pair (70 atoms, 22 defect positions): 44 s on 16 vCPUs (AMD EPYC).", "r²SCAN+rVV10 relaxation in a fixed cell, 5 runs (70 atoms, 8 k-points): from 49 s (4 steps) to 70 s (5 steps) on 16 vCPUs (AMD EPYC), summing to 4.8 min.", "r²SCAN+rVV10 single point, 12 runs: from 14 s (10 atoms, 168 k-points) to 81 s (70 atoms, 24 k-points) on 16 vCPUs (AMD EPYC), summing to 13 min.", "r²SCAN+rVV10 single point (10 atoms, 56 k-points): 19 s on 4 vCPUs (AMD EPYC).", "Together these used 5.0 vCPU-hours.", "Its runs, timed or not, include those on the perfect crystal."]}}